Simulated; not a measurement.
{"formula": "SrCa7Mn5Ti3O24", "space_group": "Cm", "property": "orbital make-up of the electronic states", "method": {"name": "r²SCAN+U (U = 1.7 eV on Mn and 1.4 eV on Ti), with Löwdin's projections of the states", "program": "our DFT code", "known_error": "In our tests on eleven compounds of Cr to Ni, VASP's U, which acts on other orbitals than our DFT code's, gave the d states 1 to 9 points more of the valence edge, in one made the lowest empty state another band's, and moved the d states' centre up by up to 0.4 eV and the anion's p down by up to 0.6 in the five where those were compared, while another choice of orbitals often changes a share by 10 to 60% of itself."}, "notes": ["Our DFT code projects the states on free atoms' orbitals, made orthogonal by Löwdin's method, and our own script averages over energy, so counts and shares are approximate.", "A shell's centre is the mean energy of the middle 80% of its filled states, over all its element's atoms, and its marks are the means around their 10% and 90% points. Its count includes its share of the bonds, so a formally empty shell has one too.", "What a shell has below the lowest energy that is counted, as in the 2s bands of N, O and F, is left out, so its count can be short.", "Energies are from the valence-band top, and states are counted down to −12 eV. A shell may have gaps between its marks, so its centre is a mean and needn't be a level. Weight in a distant band can pull a mark far out, and the centre too.", "The U lowers the filled states of the shell that it acts on and raises the empty ones, so these figures depend on its size.", "The shares of the highest filled and the lowest empty state are means over any states that are degenerate with them. Those within 0.3 eV can differ, since a flatter band nearby can outweigh that state.", "The rest of the states lies in shells that aren't named, such as most elements' outer s, or in no orbital, as between the atoms. Most metals' empty p shells aren't projected on, so their neighbours' counts and shares take in part of that weight.", "The empty d shells of Sr and Ca are projected on for the shares, and not for the counts.", "The d shells of Sr and Ca are wide enough to take in part of the neighbours' states, so their weight in the filled states can be too high.", "The remaining notes are on the crystal's structure and ground state.", "In our tests on oxides, the gap in r²SCAN with a U missed measured ones by 0.5 eV on average, and was about as often too wide as too narrow.", "r²SCAN+U can choose the wrong magnetic order, or give one to a crystal that really has none."], "caution": "The crystal's structure or ground state is in some doubt; see the notes after the results.", "structure": {"cell": {"a": 10.748, "b": 10.671, "c": 7.506, "beta": 90.05}, "sites": [["Sr", "2a", 0.0015, 0, 0.0005], ["Ca", "2a", -0.0056, 0, 0.5084], ["Ca", "2a", 0.4926, 0, 0.5091], ["Ca", "2a", 0.5024, 0, 1.0011], ["Ca", "4b", 0.2513, 0.2457, 0.5091], ["Ca", "4b", 0.2444, 0.2485, 1.0011], ["Mn", "2a", 0.2493, 0, 0.2564], ["Mn", "2a", 0.2495, 0, 0.7539], ["Mn", "2a", 0.7465, 0, 0.7537], ["Mn", "4b", 0.4984, 0.2486, 0.7538], ["Ti", "2a", 0.7467, 0, 0.256], ["Ti", "4b", 0.4983, 0.2488, 0.2563], ["O", "2a", 0.2106, 0, 0.506], ["O", "2a", 0.2859, 0, 0.0035], ["O", "2a", 0.7783, 0, -0.0012], ["O", "2a", 0.7085, 0, 0.5099], ["O", "4b", 0.1227, 0.3749, 0.2139], ["O", "4b", 0.1224, 0.3752, 0.7994], ["O", "4b", 0.1279, 0.1283, 0.7882], ["O", "4b", 0.129, 0.1259, 0.2232], ["O", "4b", 0.3723, 0.1223, 0.294], ["O", "4b", 0.3732, 0.3748, 0.71], ["O", "4b", 0.3737, 0.3749, 0.2948], ["O", "4b", 0.3745, 0.124, 0.7131], ["O", "4b", 0.4619, 0.251, -0.0008], ["O", "4b", 0.5345, 0.2456, 0.5101]], "relaxed_in": "r²SCAN+U (U = 1.7 eV on Mn and 1.4 eV on Ti)", "starting_structure": "a calculated one from the Materials Project"}, "values": {"filled_shells": {"Mn 3d": {"electrons_per_atom": 4.8, "centre_eV": -4.05, "lower_mark_eV": -5.4, "upper_mark_eV": -1.1}, "Ti 3d": {"electrons_per_atom": 1.9, "centre_eV": -3.43, "lower_mark_eV": -4.8, "upper_mark_eV": -1.5}, "O 2p": {"electrons_per_atom": 5.1, "centre_eV": -2.36, "lower_mark_eV": -4.8, "upper_mark_eV": -0.5}}, "shares_within_0.3_eV_of_the_valence_band_top_percent": {"O 2p": 95, "Ca 3d": 2, "Mn 3d": 1, "the rest": 1}, "shares_within_0.3_eV_of_the_conduction_band_bottom_percent": {"Mn 3d": 63, "O 2p": 26, "Ti 3d": 1, "Ca 3d": 1, "the rest": 9}, "shares_of_the_highest_filled_state_percent": {"O 2p": 97, "Ca 3d": 2, "the rest": 1}, "shares_of_the_lowest_empty_state_percent": {"Mn 3d": 65, "O 2p": 23, "Ti 3d": 2, "Ca 3d": 1, "the rest": 9}, "other_spins_edge_below_the_valence_band_top_eV": 0.06, "other_spins_edge_above_the_conduction_band_bottom_eV": 0.23, "top_and_bottom_have_opposite_spins": true}, "ground_state": {"method": "r²SCAN+U", "program": "our DFT code", "energy_above_hull_meV_per_atom": 22, "magnetic_order": "ferrimagnetic", "kind_of_order_is_decided_in_this_method": false}, "notes_on_the_results": {"notes": ["The remaining notes are on the crystal's structure and ground state.", "The crystal's relaxation moved far from the starting structure.", "The magnetic order is undecided, since the lowest states are too close to rank with confidence.", "The gap depends on the order: in r²SCAN+U and on the same k-points, another state, with opposed spins and no net moment, has a gap that is 0.24 eV wider."]}, "run_times": {"this_property": ["Our DFT code, r²SCAN+U single point with density of states, 2 runs (40 atoms, 4×4×4 k-mesh, 8×8×8 k-mesh for the density of states, spin-polarised): 16 to 21 min each on 16 vCPUs (Intel Xeon).", "Of these, the runs added for the analysis of the shells (methods run: r²SCAN+U) used 4.2 vCPU-hours.", "Of these, the runs added for the analysis of the band edges (methods run: r²SCAN+U) used 5.5 vCPU-hours.", "A calculation may also rest on runs that weren't added for it."]}}